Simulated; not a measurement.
{"formula": "Bi2O2Se", "space_group": "C2/c", "property": "point defect", "of": {"defect": "interstitial Se"}, "method": {"name": "r²SCAN+rVV10 supercell at one k-point, searched from several starting structures in PBEsol, corrected for its size, and set against HSE06's band edges", "program": "VASP 6.6.1, with our DFT code for the band edges and the permittivity, and pydefect 0.10.1 for the correction"}, "notes": ["Charges from 0 to −2 were calculated, in a supercell of 50 atoms whose images lie 9.7 Å apart. There, at one mean-value k-point, away from Γ, VASP relaxed eleven defect structures with PBEsol, and then, with r²SCAN+rVV10, the best at each charge that the defect held. A relaxation stops, often at its first step in the second functional, once it is predicted to gain under 4 meV more in the first or 8 meV in the second, and that gain is counted. One that runs out of steps may have up to 50 meV left. The size correction (after Kumagai and Oba) uses a static permittivity of 26 to 99 by axis.", "The remaining notes are on the crystal's structure and ground state.", "Without spin–orbit coupling, the gap in r²SCAN+rVV10 of a compound of Pb, Bi or Po can be far wider than the real one, as it is in PbTe and Bi₂Te₃.", "With spin–orbit coupling a gap in r²SCAN+rVV10 is usually too narrow, so it needn't be nearer the real one than the gap without."], "caution": "Some of these results are doubtful; see the notes after them.", "values": {"host_band_gap_eV": 1.61, "stable_charges": [0], "further_charges_may_be_stable": true, "transition_levels": [], "formation_energy_with_fermi_level_at_valence_band_top_eV": {"0": 1.63, "-1": 3.27}, "formation_energy_with_fermi_level_in_mid_gap_eV": 1.63, "growth_for_these_energies": {"favours_the_defect": "most", "chemical_potentials_from_elements_at_0_K_eV": {"Se": -0.11}, "in_equilibrium_with": ["the phases into which the crystal would decompose, in its place", "solid Bi₂O₃ from the Materials Project", "solid Bi₂OSe₂ from the Materials Project", "solid Bi₂O₂(SeO₃) from the Materials Project"]}, "opposite_growth": {"chemical_potentials_from_elements_at_0_K_eV": {"Se": -0.74}, "in_equilibrium_with": ["the phases into which the crystal would decompose, in its place", "elemental Bi", "solid Bi₂O₃ from the Materials Project", "solid Bi₂OSe₂ from the Materials Project"], "adds_to_formation_energy_eV": 0.63}}, "structure": {"cell": {"a": 9.985, "b": 6.789, "c": 6.963, "beta": 123.51}, "sites": [["Bi", "8f", 0.1355, 0.1845, 0.1679], ["O", "8f", 0.1146, 0.0965, 0.4808], ["Se", "4e", 0, 0.576, 0.25]], "relaxed_in": "r²SCAN+rVV10", "starting_structure": "a calculated one from the Alexandria database"}, "ground_state": {"method": "r²SCAN+rVV10", "program": "our DFT code", "energy_above_hull_meV_per_atom": 127, "magnetic_order": "none"}, "repeats": [{"of": "the study of a defect", "report": ["With r²SCAN+rVV10, our DFT code recomputed the charge states that are stable or nearly so, on VASP's structures, with its own PAW files and elemental energies. The conditions of growth, the permittivity and HSE06's shift of the band edges weren't recomputed. Our DFT code's orbitals weren't examined, so VASP's runs decide which states count, and which of them move with a band edge. VASP's values are in brackets. Counting from the valence-band top, it has no level in the gap. The defect's formation energy in mid-gap is 1.64 eV (1.63 eV), and its cost there from its element is 1.53 eV (1.52 eV).", "VASP finds no donor level, and the states that our DFT code repeated give none. VASP finds no acceptor level, and the states that our DFT code repeated give none."], "run_times": {"this_calculation": ["Our DFT code, r²SCAN+rVV10 single point, 3 runs (1 k-point): from 23 s (50 atoms) to 1.7 min (51 atoms, spin-polarised, charged cell) on 4 vCPUs (Intel Xeon), summing to 2.8 min.", "pydefect, finite-size charge corrections: 3 s on 4 vCPUs (AMD EPYC).", "Our DFT code, r²SCAN+rVV10 single point with band energies, 2 runs (10 atoms, 100 k-points): 14 s (bands at 4 k-points) and 17 s (bands at 26 k-points) on 4 vCPUs (Intel Xeon).", "Together these used 14 vCPU-minutes."]}}], "notes_on_the_results": {"notes": ["Aligned by the mean electrostatic potential, HSE06's valence-band top lies 0.26 eV below r²SCAN+rVV10's, and its conduction-band bottom 0.09 eV above r²SCAN+rVV10's, whose gap is 1.26 eV with the supercell's settings. These values leave out spin–orbit coupling, which narrows the ground state's gap by 0.18 eV. Unless it is said below, a deep level stays put while those edges move, so its depth changes by that edge's shift.", "The defect is neutral at every Fermi level, with no level in the gap. No negative state was found to be stable in the gap (though the crossing (0/−1) lies only 0.03 eV inside the conduction band).", "At a charge of 0, it has 2 Se at 2.38 to 2.78 Å and 1 Bi at 2.82 Å, and one Se atom has moved 1.1 Å away from it.", "These energies put the crystal 56 meV per atom above its competing phases of other formulas, so it is taken as level with them, which narrows the chemical potentials' range or fixes them. From its element at 0 K, whatever else that would form, it costs 0.11 eV less.", "No run was made at a positive charge, since the search stops where PBEsol shows no level of the defect's own for more holes, so such a state isn't ruled out.", "O₂ is taken as no richer than at 1000 K and 1 bar, and all else is at 0 K. No growth is in equilibrium with so unstable a crystal. Its own atoms' chemical potentials are on average 0.06 eV higher than those that are used, and one element's may be many times that, which would shift the formation energies, but not the levels.", "At a charge of −1, where it isn't stable, the last carriers may be the band's own, which only so small a cell holds near the defect. Only its likeliest places were calculated, so a lower one may have been missed. Only the nearest neighbours are listed, so longer bonds may be left out.", "The remaining notes are on the crystal's structure and ground state.", "The crystal lies 127 meV per atom above another structure of this formula, one from the Materials Project in space group I4/mmm."], "on_the_method": {"known_error": "This sort of defect wasn't checked systematically, but donors' levels deeper than 0.1 eV were 0.4 eV from measured ones on average, and anion vacancies' 0.6 eV; formation energies were 0.5 eV off for Schottky and Frenkel pairs, nearly all in halides, and a like calculation of neutral oxygen vacancies was 0.8 eV off."}}, "run_times": {"this_property": ["Our DFT code, r²SCAN single point, 2 runs (10 atoms): 6 s (48 k-points) and 16 s (6×6×6 k-mesh) on 4 vCPUs (AMD EPYC).", "Our DFT code, r²SCAN single point with band energies, 3 runs (10 atoms, 48 k-points): from 7 s (bands at 48 k-points) to 12 s (bands at 98 k-points) on 4 vCPUs (AMD EPYC), summing to 26 s.", "Our DFT code, HSE06 single point with band energies (10 atoms, 80 k-points, bands at 8 k-points): 2.4 min on 16 vCPUs (AMD EPYC).", "Our DFT code, r²SCAN single point with band energies (10 atoms, 100 k-points, bands at 4 k-points): 19 s on 4 vCPUs (AMD EPYC).", "Our DFT code, r²SCAN DFPT Γ-point phonons, permittivity and Born charges with their ground state (10 atoms, 80 k-points, further k-points of its own for the field's response): 72 s on 16 vCPUs (AMD EPYC).", "pydefect, finite-size charge corrections, 4 runs: 2 to 3 s each on 4 vCPUs, summing to 9 s.", "Its runs, timed or not, include those on the perfect crystal, and any on an element, but not those behind its hull of competing phases."]}}